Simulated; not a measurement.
{"formula": "NiVTe", "space_group": "P-3m1", "property": "magnetic moments under pressure", "method": {"name": "r²SCAN+rVV10, from cells of slightly less and more volume with the shape and atoms relaxed, at 0 K", "program": "dft", "known_error": "In our tests of r²SCAN on three strongly magnetic metals, the net moment's fall with pressure was within 12% of the measured one in two of them, but three times too small in YFe₂, and in 29 crystals whose d ln m/d ln V was 1 or more, another meta-GGA found no magnetic order in half, and typically differed by a factor of two in the rest."}, "notes": ["Its molecules, chains or layers are only weakly bound to one another, so the modulus, and any slope per GPa, is rough.", "The values leave out spin–orbit coupling.", "The remaining notes are on the crystal's structure and ground state.", "r²SCAN+rVV10 can give a metal moments that are too large, or that the real one lacks, and can choose the wrong order."], "values": {"log_moment_slope_with_log_volume": 1.65, "hydrostatic_bulk_modulus_GPa": 39.5}, "structure": {"cell": {"a": 4.072, "c": 7.752}, "sites": [["Ni", "2c", 0, 0, 0.1574], ["V", "2d", "1/3", "2/3", 0.0634], ["Te", "2d", "1/3", "2/3", 0.7054]], "relaxed_in": "r²SCAN+rVV10", "starting_structure": "a calculated one from the Alexandria database"}, "ground_state": {"method": "r²SCAN+rVV10", "program": "dft", "energy_above_hull_meV_per_atom": 157, "magnetic_order": "ferrimagnetic", "kind_of_order_is_decided_in_this_method": false}, "notes_on_the_results": {"notes": ["With 2% less and more volume (steps of 0.02 in ln V), and the shape and atoms relaxed, in the same magnetic order, the pressure changes by +0.89 and −0.69 GPa, which is a bulk modulus of 39.5 GPa. Each 1% of volume changes a by 0.12% and c by 0.77%.", "The integral of the spin density's size, which is 0.40 μB per atom, changes by −3.37% when squeezed and by +3.24% when stretched, so d ln m/d ln V is 1.65. The net moment changes by +0.011 and −0.011 μB per formula unit."]}, "run_times": {"this_property": ["r²SCAN+rVV10 relaxation in a fixed cell, 7 runs (6 atoms, 972 k-points, spin-polarised): from 20 s (4 steps) to 88 s (8 steps) on 16 vCPUs, summing to 6.1 min."]}}